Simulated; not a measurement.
{"formula": "CaPtO3", "space_group": "Cmcm", "property": "spin–orbit splittings at the band edges", "method": {"name": "r²SCAN with spin–orbit coupling", "program": "dft", "known_error": "In our tests on 11 semiconductors with no atom heavier than tellurium, r²SCAN's split-off energies were typically 5% under the measured ones (in Carrier and Wei, arXiv:cond-mat/0403409), while its gaps are usually too narrow, and its spin splittings have had only one test against measurement (Sakano et al., arXiv:1205.3005)."}, "notes": ["The bands, and so the gap, were made self-consistent with spin–orbit coupling, with no atom moved.", "The crystal has an inversion, which with time reversal keeps every level twofold, so no band's spins are split.", "Coordinates of k are in the reciprocal axes of the conventional cell.", "The remaining notes are on the crystal's structure and ground state.", "The measured crystal that matches it was made under high pressure, and may be only metastable at normal pressure.", "In our tests on compounds of Rh, Ir, Pd, Pt or Au with oxygen or a halogen, the gap in r²SCAN was typically 30 to 50% narrower than HSE06's, which may itself be too wide."], "values": {"r²SCAN_gap_without_the_coupling_eV": 1.66, "r²SCAN_gap_with_the_coupling_eV": 1.71, "valence_top_at": "near k = (0.55, 0.01, 0)", "conduction_bottom_at": "near k = (0.34, 0.99, 0.29)", "valence_spin_splitting_meV": 0, "valence_spin_splitting_coefficient_α_eV_Å": 0, "conduction_spin_splitting_meV": 0, "conduction_spin_splitting_coefficient_α_eV_Å": 0}, "structure": {"cell": {"a": 3.142, "b": 9.89, "c": 7.35}, "sites": [["Ca", "4c", 0, 0.2496, 0.25], ["Pt", "4a", 0, 0, 0], ["O", "4c", 0, 0.9169, 0.25], ["O", "8f", 0, 0.372, 0.5472]], "relaxed_in": "r²SCAN", "starting_structure": "a measured one from the Crystallography Open Database"}, "ground_state": {"method": "r²SCAN", "program": "dft", "energy_above_hull_meV_per_atom": 0, "magnetic_order": "none"}, "notes_on_the_results": {"notes": ["Without the coupling, neither edge is a threefold level that lies clear of the other bands, so no split-off energy is given."]}, "run_times": {"this_property": ["r²SCAN+SOC single point with band energies (10 atoms, 96 k-points, with a search for the band edges): 36 s on 16 vCPUs (AMD EPYC)."]}}